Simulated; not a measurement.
{"formula": "Zr6ON", "space_group": "R32", "property": "vacancy", "of": {"defect": "Zr vacancy", "site": ["Zr", "9d", 0.3411, 0, 0], "charge": 0}, "method": {"name": "r²SCAN supercell, relaxed in a fixed cell", "program": "dft", "known_error": "In 25 pure metals the vacancy's energy was 0.3 eV from the measured one on average and up to 1.1 eV off; no alloy or metallic compound was checked, and of magnetic compounds only two oxides, whose O vacancies were 0.3 and 0.9 eV too high."}, "notes": ["It is in a supercell of 48 atoms that repeats every 9.8 Å.", "In the compound the chemical potential of Zr is at most its element's, and wherever it is lower, the vacancy costs less by as much.", "An element's sites are numbered in the order in which the structure lists them."], "values": {"formation_energy_with_its_atom_put_in_its_element_eV": 2.94, "the_same_with_no_atom_moved_eV": 3.23, "element_as": "ω-Zr (space group P6/mmm, lower in r²SCAN than its usual form)", "change_of_net_moment_muB": 0.0}, "structure": {"cell": {"a": 5.656, "c": 31.4}, "sites": [["Zr", "9d", 0.3411, 0, 0], ["Zr", "9e", 0.3487, 0, 0.5], ["Zr", "18f", 0.0031, 0.6561, 0.9164], ["O", "6c", 0, 0, 0.3746], ["N", "6c", 0, 0, 0.2087]], "relaxed_in": "r²SCAN", "starting_structure": "a calculated one, made by putting other elements into a structure from the Materials Project or the Crystallography Open Database and relaxing it with the learned potential PET-OMat"}, "ground_state": {"method": "r²SCAN", "program": "dft", "energy_above_hull_meV_per_atom": 6, "magnetic_order": "none"}, "notes_on_the_results": {"notes": ["Of the sites that DFT relaxed, the cheapest is Zr1.", "Relaxing moves the nearest atoms: 2 O by 0.09 Å outwards.", "A learned potential (PET-OMat) gave DFT its first guesses, and found no other low minimum by pushing the atoms around this vacancy. Also relaxed: Zr3, 0.36 eV higher (its largest move is Zr's 0.11 Å). That comparison is only on the relaxation's coarser k-points. A further site was relaxed only with that potential, which puts Zr2 higher, though it can misrank them.", "The remaining notes are on the crystal's structure and ground state.", "The crystal lies 6 meV per atom above another structure of this formula, one from Alexandria in space group P-31c."]}, "run_times": {"this_property": ["The learned potential PET-OMat, relaxations of a supercell with a vacancy (47 atoms, 3 defect positions): 26 s on 16 vCPUs (AMD EPYC).", "r²SCAN relaxation in a fixed cell, 4 runs (3×3×3 k-mesh): from 34 s (48 atoms, 4 steps) to 3.7 min (47 atoms, spin-polarised, 5 steps) on 16 vCPUs (AMD EPYC), summing to 6.1 min.", "r²SCAN single point, 7 runs (47 atoms): from 29 s (3×3×3 k-mesh) to 4.3 min (3×3×3 k-mesh, spin-polarised) on 16 vCPUs (AMD EPYC), summing to 22 min.", "r²SCAN single point, 2 runs (16 atoms): 44 s (81 k-points) and 2.7 min (540 k-points) on 4 vCPUs (Intel Xeon).", "Together these used 7.8 vCPU-hours.", "Its runs, timed or not, include those on the perfect crystal, but not any shared ones behind its element's energy."]}}